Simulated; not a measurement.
{"formula": "FeS2", "space_group": "Pa-3", "property": "sound speeds, the Debye temperature, and rough estimates of the thermal conductivity", "method": {"name": "Christoffel's equation for sound, starting from the crystal as relaxed in revTPSS", "program": "VASP 6.6.1", "run_in": "revTPSS", "by_quantity": ["Debye temperature, longitudinal speed of sound, transverse speed of sound: revTPSS, from the elastic constants"], "in_general": "The elastic constants, from strained cells in the ground state's own method, give the speeds and the Debye temperature. Cahill's model gives the conductivity of a glass, and Slack's formula a rough one for the crystal, with no scattering calculated and the anharmonicity guessed from Poisson's ratio. In our test on 51 measured crystals, with r²SCAN's elastic constants, Slack's was typically off by a factor of 2.6, either way. The ground state's own program gives the stresses. Our own scripts fit the elastic constants to them, and apply the published formulas."}, "structure": {"cell": {"a": 5.374}, "sites": [["Fe", "4a", 0, 0, 0], ["S", "8c", 0.383, 0.383, 0.383]], "relaxed_in": "revTPSS", "starting_structure": "a measured one from the Crystallography Open Database"}, "values": {"longitudinal_sound_speed_of_a_polycrystal_in_km/s": 8.27, "shear_sound_speed_of_a_polycrystal_in_km/s": 5.27, "Debye_mean_of_the_sound_speeds_in_km/s": 5.76, "highest_sound_speed_in_any_direction_in_km/s": 9.01, "lowest_sound_speed_in_any_direction_in_km/s": 4.77, "acoustic_impedance_of_a_polycrystal_in_MRayl": 42.5, "Debye_temperature_from_the_elastic_constants_in_K": 730, "least_lattice_thermal_conductivity_at_300_K_by_Cahill's_model_in_W/(m_K)": 1.41, "lattice_thermal_conductivity_at_300_K_by_Slack's_formula_in_W/(m_K)": 60.2}, "notes_on_the_results": {"notes": ["Sound, from the elastic constants by VASP's revTPSS: in a polycrystal 8.27 km/s lengthwise and 5.27 in shear, from a bulk modulus of 161 GPa, a shear modulus of 143 GPa and a density of 5.14 g/cm³. Its acoustic impedance is 42.5 MRayl.", "The three waves' speeds in km/s are 9.01, 4.77 and 4.77 along a. Over all directions they range from 4.77 to 9.01.", "Debye temperature: 730 K, from a mean speed of 5.76 km/s, which is over the single crystal's directions and weights the slowest waves most.", "Cahill's model gives 1.41 W/(m K) at 300 K for the conductivity that its lattice would have as a glass, which is roughly the least that it could have.", "Slack's formula gives 60 W/(m K) at 300 K, for 12 atoms in the primitive cell and a Grüneisen parameter of 1.14, which is only guessed from Poisson's ratio, 0.16. No scattering of phonons was calculated."]}, "run_times": {"this_calculation": ["The learned potential PET-OMat, finite-difference Hessian to precondition DFT's relaxation, 2 runs (12 atoms): 10 to 11 s each on 4 vCPUs (Intel Xeon).", "VASP, revTPSS relaxation in a fixed cell for the elastic constants, 2 runs (12 atoms, 432 k-points, 3 steps): 15 to 20 min each on 16 vCPUs (AMD EPYC).", "Together these used 9.5 vCPU-hours."]}}